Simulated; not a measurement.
{"title": "HF breaking the last Ge–Ge back bond of (*Ge)Ge(OH)₃, on Ge(111), with one H on each top Ge atom", "sort": "cleavage of the last back bond", "process": "chemical etching, by neutral molecules or atoms in a vacuum, with no ions, light or solvent", "equation": "(*Ge)Ge(OH)₃ + HF(g) → *GeH + GeF(OH)₃(g)", "notation": "A star marks an atom that is bound to the rest of the solid, a dot a dangling bond, and (g) one molecule or atom in the gas.", "surface": "Ge(111), with one H on each top Ge atom. In place of one H, a further Ge atom with OH, OH and OH was bound to the surface.", "molecules": ["HF, hydrogen fluoride"], "series": [{"series": "A molecule breaks one of a surface atom's bonds (the proton's relay: none; the surface: Ge(111), with one H on each top Ge atom; the site: 1; the bond: to *Ge (a back bond); the atom's end groups: (OH)₃; the atom's bonds to the solid: 1; the added atom: Ge)", "what_changes": "the etchant", "here": "HF"}, {"series": "A molecule breaks one of a surface atom's bonds (the etchant: HF; the surface: Ge(111), with one H on each top Ge atom; the site: 1; the bond: to *Ge (a back bond); the atom's end groups: (OH)₃; the atom's bonds to the solid: 1; the added atom: Ge)", "what_changes": "the proton's relay", "here": "none"}, {"series": "A molecule breaks one of a surface atom's bonds (the etchant: HF; the proton's relay: none; the surface: Ge(111), with one H on each top Ge atom; the site: 1; the bond: to *Ge (a back bond); the atom's bonds to the solid: 1; the added atom: Ge)", "what_changes": "the atom's end groups", "here": "(OH)₃"}], "method": {"slab": "The slab was cut from the bulk crystal, with 3 bilayers and an H-capped back. The lowest bilayer and its H are held. For this record DFT relaxed all but the 27 held atoms of the slab's 78 (Ge₅₅H₂₀O₃), in a periodic cell of 12.00 by 12.00 Å at 120° (1.25 nm²) that is 27.5 Å high. The cell's sides and the held atoms' places were set beforehand, with our DFT code, another plane-wave PAW code.", "dft": "Plane-wave PAW DFT in VASP 6.6.1, with a cutoff of 500 eV, a 2×2 mesh of k-points shifted from Γ by 0.5 and 0.5 of a step, Gaussian smearing of 0.01 eV and a dipole correction. Each gas is one molecule in a box, at the same cutoff. The PAW datasets are VASP's F_GW_new, Ge_GW, Ge_d, H_GW and O_GW_new, whose projectors are applied in real space on slabs. Of an element's two, the one with the d shell as valence is for its atoms in the bonds that the search named, those that leave, those bound to N, O or F before the step, and a gas's. Structures were converged on r²SCAN+rVV10's own forces, to 0.045 eV/Å unless a doubt says otherwise, by our optimiser, in which a learned potential only chooses the next point. Each energy is then a single point from a fresh start, with its total moment held at a whole number. Where a closed shell on a slab had orbitals that polarise easily, or a narrow gap, a start with opposed moments was tried too, and a triplet if that won, if the gap was narrow or, in r²SCAN+rVV10, if one atom had filled and empty levels close together. A molecule with a small gap was tried at other total moments. Other methods began from r²SCAN+rVV10's moments, and on a slab kept an open shell's total. The lowest state is given, and that search can miss a lower one. The values in HSE06-D3(BJ), rev-vdW-DF2 and RPBE are such single points on r²SCAN+rVV10's structures, and not those methods' own minima or saddles. RPBE has no dispersion term, so can put a state that dispersion binds, as it does a large adsorbed molecule, far too high. Short launches in RPBE start each run, seed its spins, and print the charges of r²SCAN+rVV10's orbitals, which they then hold still. Their energies and forces, of which VASP can warn, aren't used. HSE06's exact exchange is on VASP's coarser grid (PRECFOCK = Fast), which by an estimate puts about 1% of such cases off by 0.02 to 0.05 eV, or over 10% of a small value.", "search": "Paths were searched with the potential PET-MAD (PET-MAD-S 1.6, learned from r²SCAN without spin), with D3(BJ) added. From 1 choice of reacting atoms it relaxed 112 poses with the bonds half made, tried to climb from 16 of them to saddles, and drove the bonds from 10 other starts, and found 21 paths, repeats included. 4 of the lowest paths were then tried in DFT. The record gives one that runs downhill from the gas if there is one, and otherwise the lowest, preferring those without side reactions. Each saddle has a negative curvature in DFT, and was followed down on both sides. A lower path, or another reaction altogether, may exist. Any barrier between the gas and the path's start wasn't searched for in DFT. Beside those counts, a second search from 40 new starts, with another learned potential, offered DFT one further path. The path that is given came from it. The lowest product was also sought by a second search, from new starts.", "clusters": "A value “on a cluster” is the slab's in HSE06-D3(BJ), plus the named method's less HSE06-D3(BJ)'s on H13FGe5O3, which is cut from each structure around the reacting atoms, with H on its 9 cut bonds. A gas is its own cluster. Those runs are PySCF's, all-electron and scalar-relativistic (X2C), with density fitting and no counterpoise correction. The functionals are in x2c-TZVPPall with added diffuse functions, and the VV10 and rVV10 terms are evaluated on densities that were converged without them. Whatever the cluster leaves out, such as most of a molecule's binding by dispersion, stays the hybrid's. As a test of the cut, the change from r²SCAN+rVV10 to HSE06-D3(BJ) in the barrier differs by 0.01 eV between cluster and slab, or 0% of that value. In six steps of deposition, ωB97M-V's values on a cluster lay a mean 0.07 eV (6%) from its values on the whole slab in our DFT code, mostly binding more, and 0.19 eV (25%) for one adsorption.", "zero_point_terms": "They are harmonic, from the vibrations of 13 atoms at and around the reacting bonds, with all the others held. DFT's are from central differences of 0.03 Å, which soften the turning of an X–H, so that a free H₂'s or HF's reads up to about 200i cm⁻¹. "}, "known_errors": ["Where 17 saddles from the same search were set against experiments, mostly for small molecules on silicon and metals, r²SCAN+rVV10's energy from the gas was off by 0.38 eV on average (70% of their mean size), and too low in 16. Against seven measured activation energies of eliminations from silanes, halodisilanes and germanes in the gas, r²SCAN+rVV10 with zero-point terms was off by 0.18 eV on average (8%), and missed our mark on the changes between like reactions (0.28 eV off, or about 100% of their mean size). On those molecules ωB97M-V (7%) and CCSD(T) (5%) met our marks. The highest step of one atom's removal didn't predict the measured activation energies of eight whole etches of Si and SiO₂, and missed our mark. Three of those, all by halogens or their atoms, had a stage for which no path to a stable product was found, and the other five were off by 0.8 eV on average (about 80%). These checks, and any counts of repeated searches, are from calculations in our DFT code, another code. The quickest 26 of 28 steps that were searched afresh in both codes had the same sort of outcome, though in one a search found only a part of the path. Their r²SCAN+rVV10 barriers and other energies differed by a mean 0.018 eV (under 2%), and by at most 0.05 eV but for two reaction energies (0.13 and 0.28 eV), whose searches probably found different products. The other 2 weren't compared.", "In a random 44 steps with a whole barrier, a harder search from another seed moved that by a mean 0.04 eV (3%), and lowered no highest saddle by over 0.05 eV, but in two it found only a barrier 0.3 or 0.5 eV (5 or 48%) higher. Of eight with a partial or stray path, it lowered one by 1.05 eV (75% of those barriers' mean). Of 11 with no barrier, it gave a saddle in one. ", "Energies are electronic ones, extrapolated to no smearing, with no zero-point, thermal or entropy terms and no spin–orbit coupling. They hold for this slab and coverage, and the slab's size wasn't varied for this case."], "reacting_bonds": {"mechanism_searched": "The reacting Ge atom gains F, and the Ge atom from which it parts gains H.", "site_and_mechanism": "directly", "bonds_to_form": ["Ge72–F79", "Ge46–H80"], "bonds_to_break": ["F79–H80", "Ge72–Ge46"]}, "outcome": "One saddle was found on the path.", "values": [{"quantity": "barrier", "definition": "The energy of the saddle less that of the adsorbed complex. The path itself starts 0.35 eV above the latter, and no barrier between those two was calculated.", "eV": {"r²SCAN+rVV10": 1.93, "HSE06-D3(BJ)": 2.15, "rev-vdW-DF2": 1.89, "RPBE": 2.0, "ωB97M-V on a cluster": 2.2}, "agreement": "The slab's 3 methods with dispersion span 0.26 eV, or 13% of r²SCAN+rVV10's value.", "zero_point_term_to_add_eV": {"r²SCAN+rVV10": -0.14}}, {"quantity": "saddle's energy from the gas", "definition": "The energy of the saddle less that of the reactants apart. It's negative where the saddle lies below the gas's level.", "eV": {"r²SCAN+rVV10": 1.29, "HSE06-D3(BJ)": 1.58, "rev-vdW-DF2": 1.3, "RPBE": 1.67, "ωB97M-V on a cluster": 1.66}, "agreement": "The slab's 3 methods with dispersion agree on the sign, and span 0.29 eV, or 22% of r²SCAN+rVV10's value. RPBE, without dispersion, has the same sign as r²SCAN+rVV10.", "zero_point_term_to_add_eV": {"r²SCAN+rVV10": -0.03}}, {"quantity": "reverse barrier", "definition": "The energy of the saddle less that of the path's end.", "eV": {"r²SCAN+rVV10": 1.46, "HSE06-D3(BJ)": 1.59, "rev-vdW-DF2": 1.32, "RPBE": 1.65, "ωB97M-V on a cluster": 1.8}, "agreement": "The slab's 3 methods with dispersion span 0.27 eV, or 18% of r²SCAN+rVV10's value.", "zero_point_term_to_add_eV": {"r²SCAN+rVV10": -0.03}}, {"quantity": "adsorption energy", "definition": "The energy of the adsorbed complex less that of the reactants apart. It's negative where the gas binds, before it reacts. Only places near the reacting sites were searched.", "eV": {"r²SCAN+rVV10": -0.64, "HSE06-D3(BJ)": -0.57, "rev-vdW-DF2": -0.59, "RPBE": -0.33, "ωB97M-V on a cluster": -0.55}, "agreement": "The slab's 3 methods with dispersion agree on the sign, and span 0.07 eV, or 11% of r²SCAN+rVV10's value. RPBE, without dispersion, has the same sign as r²SCAN+rVV10.", "zero_point_term_to_add_eV": {"r²SCAN+rVV10": 0.11}}, {"quantity": "reaction energy", "definition": "The energy of the products apart less that of the reactants apart. It's negative where the step releases energy. The surface after was relaxed from this path's end, and may not be in its lowest form.", "eV": {"r²SCAN+rVV10": 0.12, "HSE06-D3(BJ)": 0.3, "rev-vdW-DF2": 0.23, "RPBE": -0.2, "ωB97M-V on a cluster": 0.16}, "agreement": "The slab's 3 methods with dispersion agree on the sign, and span 0.18 eV, or 150% of r²SCAN+rVV10's value. RPBE, without dispersion, has the opposite sign to r²SCAN+rVV10.", "zero_point_term_to_add_eV": {"r²SCAN+rVV10": -0.02}}, {"quantity": "reaction energy before anything leaves", "definition": "The energy of the path's end less that of the reactants apart.", "eV": {"r²SCAN+rVV10": -0.17, "HSE06-D3(BJ)": -0.02, "rev-vdW-DF2": -0.02, "RPBE": 0.02, "ωB97M-V on a cluster": -0.14}, "agreement": "The slab's 3 methods with dispersion agree on the sign, and span 0.15 eV, or 88% of r²SCAN+rVV10's value.", "zero_point_term_to_add_eV": {"r²SCAN+rVV10": 0.0}}, {"quantity": "desorption energy of what leaves", "definition": "The energy of the products apart less that of the path's end. It includes the surface's relaxation afterwards, and no barrier to it was searched for.", "eV": {"r²SCAN+rVV10": 0.29, "HSE06-D3(BJ)": 0.32, "rev-vdW-DF2": 0.24, "RPBE": -0.22, "ωB97M-V on a cluster": 0.3}, "agreement": "The slab's 3 methods with dispersion agree on the sign, and span 0.08 eV, or 28% of r²SCAN+rVV10's value. RPBE, without dispersion, has the opposite sign to r²SCAN+rVV10.", "zero_point_term_to_add_eV": {"r²SCAN+rVV10": -0.02}}], "rate_constants": {"about": "log₁₀ of rates in s⁻¹ over one saddle at one site, by harmonic transition-state theory. Each takes its method's energies, and r²SCAN+rVV10's quantum vibrations of the atoms that the zero-point terms cover, with those under 50 cm⁻¹ raised to that. The spread is that of the methods with dispersion. It isn't the whole error, since tunnelling, other paths, anharmonic motion and the other atoms' entropy are left out. None is given where a barrier is too low for the theory, or from a molecule that the method binds by under 3kT. They haven't been checked against measurements, and aren't rates of growth or etching.", "tables": [{"of": "From the gas over the saddle. It's for a free site and an ideal gas at 1 Torr, and holds while adsorbed molecules mostly desorb again. None is given where they would mostly fill the site.", "rates": [{"celsius": 25, "log10_per_second": {"r²SCAN+rVV10": -18.9, "HSE06-D3(BJ)": -23.7, "rev-vdW-DF2": -19.1, "RPBE": -25.3, "ωB97M-V on a cluster": -25.1}, "spread_in_decades": 6.2}, {"celsius": 250, "log10_per_second": {"r²SCAN+rVV10": -10.0, "HSE06-D3(BJ)": -12.8, "rev-vdW-DF2": -10.1, "RPBE": -13.7, "ωB97M-V on a cluster": -13.5}, "spread_in_decades": 3.5}, {"celsius": 600, "log10_per_second": {"r²SCAN+rVV10": -5.2, "HSE06-D3(BJ)": -6.8, "rev-vdW-DF2": -5.3, "RPBE": -7.4, "ωB97M-V on a cluster": -7.3}, "spread_in_decades": 2.1}]}, {"of": "From the adsorbed complex over the saddle. The molecule can desorb instead, so this doesn't rank gases by how readily they react.", "rates": [{"celsius": 25, "log10_per_second": {"r²SCAN+rVV10": -18.1, "HSE06-D3(BJ)": -21.8, "rev-vdW-DF2": -17.5, "RPBE": -19.3, "ωB97M-V on a cluster": -22.8}, "spread_in_decades": 5.3}, {"celsius": 250, "log10_per_second": {"r²SCAN+rVV10": -5.0, "HSE06-D3(BJ)": -7.1, "rev-vdW-DF2": -4.7, "RPBE": -5.7, "ωB97M-V on a cluster": -7.7}, "spread_in_decades": 3.0}, {"celsius": 600, "log10_per_second": {"r²SCAN+rVV10": 2.0, "HSE06-D3(BJ)": 0.7, "rev-vdW-DF2": 2.2, "RPBE": null, "ωB97M-V on a cluster": 0.4}, "spread_in_decades": 1.8}]}, {"of": "Backwards from the path's end over the saddle. The molecule can desorb instead, so this doesn't rank gases by how readily they react.", "rates": [{"celsius": 25, "log10_per_second": {"r²SCAN+rVV10": -12.9, "HSE06-D3(BJ)": -15.2, "rev-vdW-DF2": -10.5, "RPBE": null, "ωB97M-V on a cluster": -18.6}, "spread_in_decades": 8.1}, {"celsius": 250, "log10_per_second": {"r²SCAN+rVV10": -2.6, "HSE06-D3(BJ)": -3.9, "rev-vdW-DF2": -1.3, "RPBE": null, "ωB97M-V on a cluster": -5.9}, "spread_in_decades": 4.6}, {"celsius": 600, "log10_per_second": {"r²SCAN+rVV10": 2.8, "HSE06-D3(BJ)": 2.1, "rev-vdW-DF2": null, "RPBE": null, "ωB97M-V on a cluster": 0.9}}]}]}, "notes": ["A separate search over sites and conformers found no product of this equation alone that lies more than 0.05 eV below this path's."], "states": {"about": "All of these are r²SCAN+rVV10's, unless a key names another method. An atom's number is its place in the cell, and a bonded neighbour is any atom within about 1.3 times the sum of the covalent radii, which at a saddle can be a mere contact. Energies count from the surface before the step, with any arriving gas far away. An imaginary wavenumber is from DFT's curvature along a direction that the optimiser's model gave, so its size is roughly a lower limit. Stiff vibrations are the harmonic ones above 1300 cm⁻¹, of the atoms around the reacting bonds alone. A slab's gap and edges are those of the whole thin slab at its k-points, surface states and underside included, so they aren't the material's own. Those points omit Γ, so they can overstate even the slab's gap, and serve only to compare states. Where a molecule has no bound empty level, its LUMO is a state of its box. The dipole is the whole cell's, and is positive where its positive end is on top. Bader's charges are left out where their basins were doubtful, and on a slab with covalent bonds between like atoms, where their signs can mislead. Hirshfeld's are on another scale, and are usually several times smaller. ", "in_order": [{"state": "the surface before the step", "is": "a minimum", "lengths_Å": {"Ge72–Ge46": 2.41}, "stiff_vibrations_per_cm": [3760, 3781, 3788], "bonded_neighbours_Å": {"Ge46": "Ge72 2.41, Ge37 2.44, Ge39 2.44, Ge40 2.44", "Ge72": "O75 1.78, O73 1.78, O77 1.78, Ge46 2.41"}, "hirshfeld_charges_e": {"Ge46": 0.0, "Ge72": 0.45}, "gap_eV": {"r²SCAN+rVV10": 1.49, "HSE06-D3(BJ)": 1.82}, "band_edges_from_the_vacuum_eV": {"r²SCAN+rVV10": {"highest_filled": -4.81, "lowest_empty": -3.32}, "HSE06-D3(BJ)": {"highest_filled": -5.0, "lowest_empty": -3.18}}, "dipole_e_Å": -0.08}, {"state": "the arriving gas", "is": "a molecule of HF", "lengths_Å": {"F79–H80": 0.92}, "stiff_vibrations_per_cm": [4055], "bonded_neighbours_Å": {"F79": "H80 0.92", "H80": "F79 0.92"}, "hirshfeld_charges_e": {"F79": -0.22, "H80": 0.22}, "homo_lumo_gap_eV": {"r²SCAN+rVV10": 9.72, "HSE06-D3(BJ)": 10.73}}, {"state": "the adsorbed complex", "is": "a minimum off the path, the lowest that was found with the gas whole, which may lie at another site", "energy_eV": -0.64, "lengths_Å": {"F79–H80": 0.97, "H80–O77": 1.57, "F79–H76": 2.01}, "stiff_vibrations_per_cm": [3123, 3666, 3750, 3776], "bonded_neighbours_Å": {"H76": "O75 0.97", "O77": "H78 0.97, Ge72 1.83", "F79": "H80 0.97", "H80": "F79 0.97"}, "hirshfeld_charges_e": {"H76": 0.12, "O77": -0.26, "F79": -0.22, "H80": 0.12}, "gap_eV": {"r²SCAN+rVV10": 1.48, "HSE06-D3(BJ)": 1.82}, "dipole_e_Å": -0.27}, {"state": "the path's start", "is": "a minimum", "energy_eV": -0.29, "lengths_Å": {"Ge72–F79": 3.32, "Ge46–H80": 4.24, "F79–H80": 0.94, "Ge72–Ge46": 2.42}}, {"state": "the saddle", "is": "a saddle", "energy_eV": 1.29, "lengths_Å": {"Ge72–F79": 2.1, "Ge46–H80": 1.76, "F79–H80": 1.36, "Ge72–Ge46": 2.8}, "angles_deg": {"H80–F79–Ge72": 59, "Ge46–Ge72–F79": 78, "F79–H80–Ge46": 175, "Ge72–Ge46–H80": 39}, "imaginary_wavenumber_per_cm": 843, "stiff_vibrations_per_cm": [3723, 3769, 3783], "bonded_neighbours_Å": {"Ge46": "H80 1.76, Ge39 2.44, Ge37 2.45, Ge40 2.45, Ge72 2.80", "Ge72": "O75 1.75, O73 1.76, O77 1.78, H80 1.82, F79 2.10, Ge46 2.80", "F79": "Ge72 2.10", "H80": "Ge46 1.76, Ge72 1.82"}, "hirshfeld_charges_e": {"Ge46": 0.03, "Ge72": 0.54, "F79": -0.24, "H80": 0.01}, "gap_eV": {"r²SCAN+rVV10": 1.49, "HSE06-D3(BJ)": 1.83}, "dipole_e_Å": -0.24}, {"state": "the path's end", "is": "a minimum", "energy_eV": -0.17, "lengths_Å": {"Ge72–F79": 1.73, "Ge46–H80": 1.55, "F79–H80": 2.71, "Ge72–Ge46": 4.21}, "stiff_vibrations_per_cm": [2043, 3753, 3757, 3802], "bonded_neighbours_Å": {"Ge46": "H80 1.55, Ge40 2.43, Ge39 2.44, Ge37 2.44", "Ge72": "F79 1.73, O75 1.74, O73 1.74, O77 1.75", "F79": "Ge72 1.73", "H80": "Ge46 1.55"}, "hirshfeld_charges_e": {"Ge46": 0.05, "Ge72": 0.65, "F79": -0.25, "H80": -0.07}, "gap_eV": {"r²SCAN+rVV10": 1.48, "HSE06-D3(BJ)": 1.82}, "dipole_e_Å": -0.02}, {"state": "the surface after the step", "is": "a minimum", "lengths_Å": {"Ge46–H80": 1.54}, "stiff_vibrations_per_cm": [2037], "bonded_neighbours_Å": {"Ge46": "H80 1.54, Ge40 2.44, Ge39 2.44, Ge37 2.44", "H80": "Ge46 1.54"}, "hirshfeld_charges_e": {"Ge46": 0.05, "H80": -0.06}, "gap_eV": {"r²SCAN+rVV10": 1.49, "HSE06-D3(BJ)": 1.82}, "band_edges_from_the_vacuum_eV": {"r²SCAN+rVV10": {"highest_filled": -4.69, "lowest_empty": -3.2}, "HSE06-D3(BJ)": {"highest_filled": -4.87, "lowest_empty": -3.05}}, "dipole_e_Å": 0.0}, {"state": "the leaving gas", "is": "a molecule of GeH₃O₃F", "lengths_Å": {"Ge72–F79": 1.73}, "stiff_vibrations_per_cm": [3805, 3809, 3817], "bonded_neighbours_Å": {"Ge72": "F79 1.73, O73 1.74, O75 1.74, O77 1.74", "F79": "Ge72 1.73"}, "hirshfeld_charges_e": {"Ge72": 0.66, "F79": -0.26}, "homo_lumo_gap_eV": {"r²SCAN+rVV10": 6.84, "HSE06-D3(BJ)": 7.94}}]}, "structures": {"about": "Positions in Å of the reacting groups and the atoms that hold them, with the vacuum along +z. The minima and saddles are r²SCAN+rVV10's. The slab is periodic in its plane, so two bonded atoms may be printed a cell apart.", "the path's start": "Ge37 2.00 8.09 14.06; Ge39 4.00 4.60 14.06; Ge40 6.00 8.10 14.06; Ge46 4.01 6.92 14.81; Ge72 3.91 6.86 17.23; O73 5.14 5.82 18.00; H74 5.79 6.37 18.45; O75 3.84 8.42 18.08; H76 4.72 8.83 18.11; O77 2.34 6.09 17.55; H78 2.23 5.92 18.49; F79 6.84 8.23 17.98; H80 7.33 7.81 17.29", "the saddle": "Ge37 1.98 8.09 14.11; Ge39 4.01 4.58 14.09; Ge40 6.03 8.09 14.02; Ge46 4.01 6.92 14.79; Ge72 3.56 6.74 17.54; O73 4.36 5.51 18.51; H74 5.26 5.79 18.69; O75 2.87 8.22 18.19; H76 3.58 8.85 18.32; O77 2.07 5.86 17.11; H78 2.19 4.93 17.30; F79 5.41 7.73 17.46; H80 4.78 7.32 16.32", "the path's end": "Ge37 1.99 8.08 14.08; Ge39 4.00 4.61 14.09; Ge40 6.01 8.08 14.03; Ge46 4.02 6.94 14.83; Ge72 2.59 6.72 18.78; O73 1.78 6.45 20.30; H74 2.28 6.81 21.04; O75 2.41 8.38 18.29; H76 2.87 8.56 17.46; O77 1.91 5.67 17.56; H78 2.06 4.74 17.73; F79 4.27 6.34 18.99; H80 4.11 6.98 16.37"}, "run_times": ["relaxations with the learned potential PET-MAD and D3(BJ) (78 atoms): 126 s on 8 vCPUs (AMD EPYC).", "search for the step's paths with the learned potential PET-MAD and D3(BJ) (80 atoms): 2,210 s on 16 vCPUs (AMD EPYC).", "starts for a second search with the learned potential PET-MAD and D3(BJ) (80 atoms): 256 s on 8 vCPUs (Intel Xeon).", "searches for saddles and their ends with a learned potential, and not DFT (80 atoms): 57 s on one shared H100.", "single points on a second search's paths with the learned potential PET-MAD and D3(BJ) (80 atoms): 118 s on 4 vCPUs (AMD EPYC).", "search for the lowest product with the learned potential PET-MAD and D3(BJ) (80 atoms): 101 s on 16 vCPUs (AMD EPYC).", "first guesses at the step's saddles with the learned potential PET-MAD and D3(BJ) (80 atoms): 236 s on 16 vCPUs (AMD EPYC).", "relaxations with a learned potential, and not DFT (72 atoms): 14 s on one shared H100.", "checks of the proposed structures with the learned potential PET-MAD and D3(BJ) (80 atoms): 60 s on 8 vCPUs (Intel Xeon).", "single points of a molecule or a capped cluster in HSE06-D3(BJ), ωB97M-V, r²SCAN+rVV10, in a triple-zeta basis, in PySCF, 4 runs (20 to 22 atoms): 168 to 308 s each on 16 vCPUs (AMD EPYC, Intel Xeon).", "single points of a molecule or a capped cluster in HSE06-D3(BJ), ωB97M-V, r²SCAN+rVV10, in a triple-zeta basis, in PySCF, 3 runs (2 to 14 atoms): 10 to 91 s each on 8 vCPUs (AMD EPYC, Intel Xeon)."]}